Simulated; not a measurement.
{"material": "amorphous SiO₂/largely crystalline HfO₂ with an oxide layer of 75% Ga and 25% Sc", "family": "dipole layers between amorphous silica and largely crystalline hafnia", "design": {"dopant": "Sc", "codopant": "Ga", "share": 75}, "added_cations_1e14_per_cm2": {"Ga": 5.44, "Sc": 1.81}, "method": "Learned potentials made this structure. NEP89 quenched the two films, and PET-MAD relaxed them, and then, with every mass set to 25 u, melted the middle of the stack at 5000 K, held it at 3200 K for 4.5 ps, cooled it to 1400 K in 9 ps and then to 100 K, and relaxed it. r²SCAN at 500 eV (PAW, Γ point, dipole correction) then relaxed it for up to 12 steps, towards 0.12 eV/Å. Atoms tagged 0 stayed where the potentials put them, and those tagged 2 moved as one body. The undoped stacks' and crystalline oxides' values were calculated beforehand in the DFT code, with the same PAW files. A threshold shift is the vacuum step of a blank, which is the same stack with a layer of HfO₂, less this stack's.", "check_against_measurements": "This method missed its check: for six elements, differences between mean shifts were 0.32 V off, where 0.25 was allowed and predicting no change gives 0.44. That supports a large change's direction, and not its size. The other quantities are unchecked. No measured shift was compared for Ga. Measured with Sc alone, in other stacks: −0.05 V for a whole film of its oxide, with fixed charge taken out (Adachi et al., ECS Transactions 11(4), 157, 2007).", "limits": "There is no silicon channel, gate metal or fixed charge, and the layer was put at the interface by hand. The potentials have no explicit long-range electrostatics. PET-MAD's energies favour large dipoles more than r²SCAN's do, so it probably exaggerates differences between layers. The slab's free faces can set its gap. The melt's height is fixed by an assumed volume for each oxide, which the added thickness mostly repeats.", "note": "This is one small glass. Its step scatters from glass to glass by 0.6 to 1.2 V, depending on the layer, so only the mean of many is a prediction. A state's shares are as the DFT code divides it among the atoms, and another division would give other shares.", "zero_of_the_shifts": "The blank only adds HfO₂ to HfO₂, which should shift nothing, yet its vacuum step lies 0.26 ± 0.05 V from that of the stack with no layer, for an unknown cause. So the zero of these shifts is unsure by about that much, and those from the blank were mostly more negative than the measured ones.", "threshold_shift_of_all_cells_V": {"mean": 0.043, "standard_error": 0.068, "cells": 127, "mean_from_the_stack_with_no_layer": 0.308}, "r2SCAN": {"vacuum_step_hafnia_less_silica_eV": -3.159, "slab_gap_eV": 3.288, "highest_filled_state_shares": {"O": 0.96, "Si": 0.02, "Hf": 0.0, "Ga": 0.01, "Sc": 0.0}, "lowest_empty_state_shares": {"O": 0.39, "Si": 0.0, "Hf": 0.6, "Ga": 0.0, "Sc": 0.0}, "threshold_shift_V": 2.243, "largest_force_left_eV_per_angstrom": 0.119, "dopants": {"Ga": {"effective_coordination_number": 4.05, "oxygen_bond_angstrom": 1.868, "share_of_its_oxygens_on_Si": 0.52, "share_of_its_oxygens_on_Hf": 0.48}, "Sc": {"effective_coordination_number": 4.37, "oxygen_bond_angstrom": 2.047, "share_of_its_oxygens_on_Si": 0.6, "share_of_its_oxygens_on_Hf": 0.3}}, "Si_O_Si_bridges": 38, "oxygens_on_one_Si": 20, "O_O_bonds": 0}, "structure_from_the_learned_potentials": {"cell_angstrom": [10.5, 10.5, 29.0], "elements": "O O O O O O O O O O Si O O Si O Si O Si Si Si O O Si O Si Si O O O O O O O O O Si Si Si Si O O O O Si Si Si Si O O O O O O Si O Si Si Si O Si Si O O O Si O O O O O O O O O Hf O O Hf O O O O Hf Hf O Hf Hf O O O O O O O Hf Hf Hf O O O Hf O O O O Hf O O O O O Hf Hf O O O O Hf O O O Hf Hf O O Hf Hf O O O Hf O Hf O O Hf Hf O Hf O Hf O O O O Ga O O Ga O O O O O Ga O Sc Ga O Ga Sc Ga O O", "tags": "11111101011001100110110011000111111010000000110010101101010001010100000021221212222211112112111112211221111222121222221121212211222221111121221111111111111111111111", "positions_angstrom": [[1.706, 4.437, 11.469], [4.497, 7.706, 13.767], [9.721, 10.144, 10.961], [1.509, 0.422, 9.872], [4.317, 10.314, 15.505], [8.437, 3.311, 15.706], [4.453, 9.65, 6.906], [1.432, 8.507, 14.74], [8.537, 1.467, 6.457], [8.718, 7.062, 10.817], [3.01, 5.334, 11.796], [7.376, 3.233, 5.144], [0.946, 4.693, 7.146], [4.534, 9.222, 16.641], [5.749, 0.127, 10.713], [6.876, 3.673, 9.068], [5.668, 2.308, 6.669], [6.246, 0.378, 12.217], [1.703, 1.967, 10.388], [7.638, 4.477, 6.185], [7.435, 4.782, 10.07], [6.974, 2.122, 9.562], [7.037, 1.801, 5.929], [3.736, 7.984, 8.965], [7.303, 4.275, 16.281], [0.03, 10.318, 9.603], [4.227, 7.091, 6.558], [0.634, 2.072, 6.737], [2.06, 8.692, 7.039], [8.822, 8.225, 15.814], [4.113, 4.456, 12.581], [3.682, 5.837, 10.386], [7.804, 0.837, 12.294], [0.34, 2.307, 11.235], [9.679, 4.705, 11.168], [10.15, 5.696, 7.17], [8.892, 6.611, 15.418], [1.544, 3.213, 7.475], [5.978, 0.838, 9.316], [6.539, 0.26, 5.552], [0.088, 8.867, 8.872], [5.784, 6.479, 8.535], [7.687, 3.846, 7.683], [4.573, 2.698, 7.795], [5.683, 7.894, 12.681], [4.702, 6.945, 9.761], [0.469, 8.68, 7.29], [9.09, 5.178, 6.044], [5.35, 7.648, 11.084], [5.279, 3.87, 8.71], [6.097, 9.455, 12.919], [10.352, 9.984, 6.514], [2.989, 2.005, 11.365], [9.174, 10.488, 12.407], [9.738, 0.863, 8.644], [0.278, 3.8, 11.876], [5.798, 6.813, 6.927], [8.85, 5.617, 10.141], [4.536, 1.378, 8.751], [9.944, 0.983, 7.044], [3.575, 8.362, 7.376], [9.52, 6.456, 13.967], [6.461, 5.6, 6.098], [10.456, 3.601, 13.437], [6.073, 9.755, 6.769], [5.385, 1.516, 13.01], [9.519, 5.755, 8.663], [6.605, 8.215, 6.617], [3.15, 3.108, 7.134], [6.627, 10.364, 8.185], [1.504, 2.949, 9.063], [10.481, 7.232, 6.772], [4.641, 1.261, 22.038], [3.742, 2.632, 14.722], [1.139, 7.982, 23.428], [1.136, 9.236, 21.845], [10.139, 0.691, 13.522], [6.387, 5.397, 22.328], [4.181, 10.132, 18.034], [1.141, 6.51, 22.04], [6.387, 4.023, 23.798], [8.135, 9.238, 21.845], [9.888, 5.399, 22.328], [4.64, 2.73, 23.43], [6.037, 8.653, 16.796], [1.328, 3.834, 19.776], [9.973, 0.847, 18.104], [9.913, 4.918, 20.033], [8.138, 6.513, 22.038], [6.315, 5.151, 20.179], [2.734, 5.369, 15.835], [1.142, 3.985, 21.848], [2.933, 5.187, 20.115], [6.449, 9.91, 20.152], [2.825, 7.176, 14.558], [1.166, 8.977, 19.711], [2.765, 1.208, 18.573], [2.89, 1.583, 23.856], [2.888, 4.024, 23.806], [0.982, 2.227, 18.665], [7.774, 3.55, 19.744], [9.884, 1.584, 23.855], [2.89, 6.834, 23.856], [8.88, 2.318, 18.801], [2.997, 2.594, 20.099], [4.581, 3.788, 19.58], [1.119, 7.508, 18.222], [6.388, 9.274, 23.803], [8.139, 1.266, 22.029], [4.638, 6.513, 22.036], [2.894, 7.924, 19.899], [9.886, 0.148, 22.329], [4.607, 9.164, 19.788], [6.387, 6.832, 23.855], [9.888, 6.834, 23.854], [4.644, 9.237, 21.843], [4.636, 3.985, 21.847], [2.888, 0.148, 22.328], [9.965, 7.823, 20.059], [1.325, 5.056, 18.158], [1.137, 1.261, 22.045], [3.096, 6.622, 18.35], [4.64, 7.982, 23.428], [9.88, 10.368, 20.097], [2.889, 9.275, 23.797], [8.138, 2.732, 23.424], [9.91, 2.324, 14.852], [8.437, 9.938, 17.979], [8.138, 3.99, 21.842], [6.393, 1.581, 23.852], [8.137, 7.982, 23.429], [9.887, 4.026, 23.799], [6.391, 0.145, 22.327], [4.651, 5.188, 17.985], [7.453, 4.59, 17.93], [9.976, 6.398, 18.614], [8.248, 9.004, 19.728], [6.909, 6.984, 13.121], [1.138, 2.734, 23.432], [2.387, 6.454, 12.8], [2.889, 5.396, 22.332], [9.883, 9.275, 23.8], [7.981, 7.167, 18.694], [2.9, 10.444, 20.225], [9.064, 9.031, 13.145], [3.998, 3.84, 16.126], [3.547, 7.884, 16.678], [5.875, 3.589, 15.933], [3.851, 2.689, 12.827], [7.501, 5.814, 15.742], [10.004, 5.935, 16.499], [5.076, 7.43, 18.986], [6.118, 2.548, 19.729], [10.072, 0.594, 16.107], [8.606, 7.28, 12.594], [0.81, 3.044, 15.997], [10.295, 9.466, 14.814], [6.364, 6.172, 18.561], [1.287, 10.282, 18.174], [1.02, 4.758, 16.321], [5.45, 1.37, 15.085], [7.537, 9.548, 16.356], [7.198, 0.551, 15.447], [3.786, 2.757, 17.689]]}, "structure_after_r2SCAN": {"cell_angstrom": [10.5, 10.5, 29.0], "elements": "O O O O O O O O O O Si O O Si O Si O Si Si Si O O Si O Si Si O O O O O O O O O Si Si Si Si O O O O Si Si Si Si O O O O O O Si O Si Si Si O Si Si O O O Si O O O O O O O O O Hf O O Hf O O O O Hf Hf O Hf Hf O O O O O O O Hf Hf Hf O O O Hf O O O O Hf O O O O O Hf Hf O O O O Hf O O O Hf Hf O O Hf Hf O O O Hf O Hf O O Hf Hf O Hf O Hf O O O O Ga O O Ga O O O O O Ga O Sc Ga O Ga Sc Ga O O", "tags": "11111101011001100110110011000111111010000000110010101101010001010100000021221212222211112112111112211221111222121222221121212211222221111121221111111111111111111111", "positions_angstrom": [[1.746, 4.34, 11.49], [4.54, 7.622, 13.812], [9.782, 10.112, 10.946], [1.548, 0.395, 9.805], [4.294, 10.184, 15.435], [8.427, 3.189, 15.606], [4.453, 9.65, 6.906], [1.446, 8.339, 14.738], [8.537, 1.467, 6.457], [8.761, 7.016, 10.802], [3.052, 5.258, 11.731], [7.376, 3.233, 5.144], [0.946, 4.693, 7.146], [4.542, 9.072, 16.543], [5.786, 0.069, 10.692], [6.876, 3.673, 9.068], [5.668, 2.308, 6.669], [6.275, 0.296, 12.194], [1.742, 1.928, 10.34], [7.638, 4.477, 6.185], [7.443, 4.768, 10.084], [6.964, 2.124, 9.587], [7.037, 1.801, 5.929], [3.736, 7.984, 8.965], [7.285, 4.144, 16.161], [0.054, 10.316, 9.572], [4.227, 7.091, 6.558], [0.634, 2.072, 6.737], [2.06, 8.692, 7.039], [8.829, 8.089, 15.736], [4.17, 4.395, 12.526], [3.68, 5.775, 10.322], [7.836, 0.734, 12.312], [0.39, 2.226, 11.225], [9.718, 4.632, 11.12], [10.15, 5.696, 7.17], [8.879, 6.481, 15.333], [1.544, 3.213, 7.475], [5.978, 0.838, 9.316], [6.539, 0.26, 5.552], [0.088, 8.867, 8.872], [5.784, 6.479, 8.535], [7.687, 3.846, 7.683], [4.573, 2.698, 7.795], [5.687, 7.822, 12.68], [4.69, 6.917, 9.737], [0.469, 8.68, 7.29], [9.09, 5.178, 6.044], [5.32, 7.574, 11.101], [5.279, 3.87, 8.71], [6.084, 9.39, 12.916], [10.352, 9.984, 6.514], [3.045, 1.942, 11.295], [9.211, 10.393, 12.379], [9.738, 0.863, 8.644], [0.299, 3.722, 11.842], [5.798, 6.813, 6.927], [8.871, 5.573, 10.126], [4.536, 1.378, 8.751], [9.944, 0.983, 7.044], [3.575, 8.362, 7.376], [9.524, 6.314, 13.896], [6.461, 5.6, 6.098], [10.44, 3.512, 13.402], [6.073, 9.755, 6.769], [5.428, 1.459, 12.962], [9.519, 5.755, 8.663], [6.605, 8.215, 6.617], [3.15, 3.108, 7.134], [6.627, 10.364, 8.185], [1.504, 2.949, 9.063], [10.481, 7.232, 6.772], [4.644, 1.003, 21.934], [3.706, 2.51, 14.631], [1.142, 7.724, 23.324], [1.14, 8.978, 21.74], [10.194, 0.582, 13.483], [6.391, 5.139, 22.223], [4.193, 9.96, 17.951], [1.144, 6.252, 21.936], [6.39, 3.765, 23.693], [8.138, 8.98, 21.741], [9.892, 5.141, 22.223], [4.644, 2.472, 23.325], [6.043, 8.509, 16.706], [1.323, 3.631, 19.661], [9.978, 0.652, 18.017], [9.918, 4.712, 19.948], [8.141, 6.255, 21.933], [6.31, 4.951, 20.081], [2.722, 5.229, 15.768], [1.145, 3.726, 21.744], [2.936, 4.97, 20.014], [6.456, 9.694, 20.067], [2.845, 7.031, 14.496], [1.17, 8.769, 19.597], [2.767, 1.012, 18.469], [2.894, 1.325, 23.751], [2.891, 3.766, 23.702], [0.984, 2.025, 18.572], [7.772, 3.357, 19.622], [9.887, 1.326, 23.751], [2.894, 6.576, 23.751], [8.9, 2.137, 18.718], [3.008, 2.387, 19.985], [4.58, 3.578, 19.458], [1.121, 7.317, 18.121], [6.391, 9.016, 23.699], [8.142, 1.008, 21.925], [4.642, 6.254, 21.932], [2.903, 7.727, 19.791], [9.889, -0.11, 22.224], [4.613, 8.962, 19.682], [6.39, 6.574, 23.75], [9.892, 6.576, 23.749], [4.648, 8.979, 21.738], [4.639, 3.727, 21.742], [2.891, -0.11, 22.223], [9.97, 7.613, 19.956], [1.301, 4.864, 18.061], [1.141, 1.003, 21.94], [3.102, 6.439, 18.235], [4.643, 7.724, 23.323], [9.886, 10.147, 20.012], [2.892, 9.017, 23.692], [8.142, 2.474, 23.32], [9.915, 2.202, 14.775], [8.447, 9.74, 17.89], [8.142, 3.732, 21.738], [6.396, 1.323, 23.748], [8.141, 7.724, 23.324], [9.89, 3.768, 23.695], [6.394, -0.113, 22.223], [4.643, 5.0, 17.878], [7.435, 4.401, 17.822], [9.986, 6.197, 18.518], [8.252, 8.791, 19.616], [6.924, 6.919, 13.114], [1.142, 2.476, 23.328], [2.439, 6.396, 12.72], [2.893, 5.138, 22.228], [9.887, 9.017, 23.696], [7.981, 6.958, 18.613], [2.899, 10.236, 20.129], [9.1, 8.935, 13.109], [3.98, 3.688, 16.03], [3.564, 7.732, 16.624], [5.854, 3.467, 15.817], [3.894, 2.625, 12.742], [7.483, 5.696, 15.67], [9.981, 5.782, 16.411], [5.086, 7.231, 18.894], [6.123, 2.354, 19.62], [10.067, 0.459, 16.04], [8.612, 7.198, 12.558], [0.818, 2.89, 15.931], [10.337, 9.336, 14.753], [6.363, 5.977, 18.46], [1.292, 10.084, 18.073], [0.994, 4.618, 16.206], [5.428, 1.248, 15.014], [7.535, 9.407, 16.245], [7.178, 0.456, 15.428], [3.788, 2.567, 17.578]]}, "run_times": ["melt and quench of 2 cells with the learned potential PET-MAD, 64 runs (164 atoms): 2,055 to 5,384 s each on 4 vCPUs (AMD EPYC, Intel Xeon).", "r²SCAN relaxation, 128 runs (164 atoms): 103 to 858 s each on 16 vCPUs (AMD EPYC, Intel Xeon).", "HSE06 single point, 4 runs (164 atoms): 388 to 704 s each on 16 vCPUs (AMD EPYC, Intel Xeon)."]}